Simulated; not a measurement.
{"series": "The ions of RuHₙ(PF3)2, in the gas", "what_changes": "the number of H ligands, n", "about": "These values are gathered from the members' own records, and the series may have further members that aren't given here. A pair of members is compared in the methods that have both. The methods disagree on it if two put it in opposite orders, each by more than any stated margin, and it's otherwise too close to tell if one is within that margin. Signs are counted likewise. A percentage is null where the mean size is within the margin. Agreement between methods doesn't show that they're right.", "quantities": [{"quantity": "the vertical ionisation energy, in eV", "methods_and_checks": ["Single points in PySCF, in a triple-zeta basis with diffuse functions (quadruple zeta for CCSD(T)), on ωB97X-D3(BJ) structures, with a shared spin–orbit shift and, unless the value is vertical, zero-point energy. A member may never have been made. The check that follows covers only the members that are marked as within it. On 24 measured vertical ionisation energies of transition metals' compounds (d⁰ and d¹⁰ halides and oxides, metallocenes and two carbonyls), ωB97M-V is off by a mean of 0.22 eV (2.3%), which passes the limit of 5% that was set beforehand, as do its trends."], "members": [{"member": "Ru(PF3)2", "note": "The methods disagree on the spin of Ru(PF3)2: the singlet is lower in r²SCAN-D4 and B2GP-PLYP-D3(BJ), by up to 0.31 eV. The relaxed Ru(PF3)2 is taken as the triplet in every method.", "ωB97M-V": 7.7, "PBE0-D3(BJ)": 7.79, "r²SCAN-D4": 7.74, "B2GP-PLYP-D3(BJ)": 7.89}, {"member": "RuH(PF3)2", "ωB97M-V": 7.7, "PBE0-D3(BJ)": 7.76, "r²SCAN-D4": 7.69, "B2GP-PLYP-D3(BJ)": 7.83}, {"member": "RuH2(PF3)2", "ωB97M-V": 8.98, "PBE0-D3(BJ)": 8.95, "r²SCAN-D4": 8.94, "B2GP-PLYP-D3(BJ)": 9.15}], "agreement": {"margin": 0.05, "all methods": {"on_each_member's_sign": {"agree": 3, "disagree": 0}, "on_each_pair's_order": {"agree": 2, "disagree": 0, "too_close_to_tell": 1}}, "PBE0-D3(BJ) against ωB97M-V": {"on_each_member's_sign": {"agree": 3, "disagree": 0}, "on_each_pair's_order": {"agree": 2, "disagree": 0, "too_close_to_tell": 1}, "mean_difference": 0.04, "mean_absolute_difference_as_percent_of_the_mean_size": 0.7, "mean_absolute_difference_in_changes_between_members_as_percent_of_their_mean_size": 9.4}, "r²SCAN-D4 against ωB97M-V": {"on_each_member's_sign": {"agree": 3, "disagree": 0}, "on_each_pair's_order": {"agree": 2, "disagree": 0, "too_close_to_tell": 1}, "mean_difference": -0.00333, "mean_absolute_difference_as_percent_of_the_mean_size": 0.4, "mean_absolute_difference_in_changes_between_members_as_percent_of_their_mean_size": 6.3}, "B2GP-PLYP-D3(BJ) against ωB97M-V": {"on_each_member's_sign": {"agree": 3, "disagree": 0}, "on_each_pair's_order": {"agree": 2, "disagree": 0, "too_close_to_tell": 1}, "mean_difference": 0.163, "mean_absolute_difference_as_percent_of_the_mean_size": 2.0, "mean_absolute_difference_in_changes_between_members_as_percent_of_their_mean_size": 4.7}}}, {"quantity": "the adiabatic ionisation energy, in eV", "methods_and_checks": ["Single points in PySCF, in a triple-zeta basis with diffuse functions (quadruple zeta for CCSD(T)), on ωB97X-D3(BJ) structures, with a shared spin–orbit shift and, unless the value is vertical, zero-point energy. A member may never have been made. Each ion has the lowest form that any start reached. Other isomers weren't searched for, and may lie lower. The check that follows covers only the members that are marked as within it. On 23 measured adiabatic ionisation energies of transition metals' compounds (small oxides, carbonyls, Cp compounds and three monofluorides), ωB97M-V is off by a mean of 0.22 eV (2.9%), which passes the limit of 5% that was set beforehand, as do its trends."], "members": [{"member": "Ru(PF3)2", "note": "The methods disagree on the spin of Ru(PF3)2: the singlet is lower in r²SCAN-D4 and B2GP-PLYP-D3(BJ), by up to 0.31 eV. The relaxed Ru(PF3)2 is taken as the triplet in every method.", "ωB97M-V": 7.13, "PBE0-D3(BJ)": 7.17, "r²SCAN-D4": 7.17, "B2GP-PLYP-D3(BJ)": 7.22}, {"member": "RuH(PF3)2", "ωB97M-V": 7.11, "PBE0-D3(BJ)": 7.13, "r²SCAN-D4": 7.11, "B2GP-PLYP-D3(BJ)": 7.14}, {"member": "RuH2(PF3)2", "note": "RuH2(PF3)2⁺ has 1 new H–H contact at a bonding distance (0.99 Å). So this value isn't comparable with an intact ion's.", "ωB97M-V": 8.17, "PBE0-D3(BJ)": 8.17, "r²SCAN-D4": 8.27, "B2GP-PLYP-D3(BJ)": 8.4}], "agreement": {"margin": 0.05, "all methods": {"on_each_member's_sign": {"agree": 3, "disagree": 0}, "on_each_pair's_order": {"agree": 2, "disagree": 0, "too_close_to_tell": 1}}, "PBE0-D3(BJ) against ωB97M-V": {"on_each_member's_sign": {"agree": 3, "disagree": 0}, "on_each_pair's_order": {"agree": 2, "disagree": 0, "too_close_to_tell": 1}, "mean_difference": 0.02, "mean_absolute_difference_as_percent_of_the_mean_size": 0.3, "mean_absolute_difference_in_changes_between_members_as_percent_of_their_mean_size": 3.8}, "r²SCAN-D4 against ωB97M-V": {"on_each_member's_sign": {"agree": 3, "disagree": 0}, "on_each_pair's_order": {"agree": 2, "disagree": 0, "too_close_to_tell": 1}, "mean_difference": 0.0467, "mean_absolute_difference_as_percent_of_the_mean_size": 0.6, "mean_absolute_difference_in_changes_between_members_as_percent_of_their_mean_size": 9.4}, "B2GP-PLYP-D3(BJ) against ωB97M-V": {"on_each_member's_sign": {"agree": 3, "disagree": 0}, "on_each_pair's_order": {"agree": 2, "disagree": 0, "too_close_to_tell": 1}, "mean_difference": 0.117, "mean_absolute_difference_as_percent_of_the_mean_size": 1.6, "mean_absolute_difference_in_changes_between_members_as_percent_of_their_mean_size": 18.9}}}, {"quantity": "the adiabatic electron affinity, in eV", "methods_and_checks": ["Single points in PySCF, in a triple-zeta basis with diffuse functions (quadruple zeta for CCSD(T)), on ωB97X-D3(BJ) structures, with a shared spin–orbit shift and, unless the value is vertical, zero-point energy. A member may never have been made. Each ion has the lowest form that any start reached. Other isomers weren't searched for, and may lie lower. The check that follows covers only the members that are marked as within it. On 36 measured adiabatic electron affinities of transition metals' compounds (mostly oxides and carbonyls, with only two halides), ωB97M-V is off by a mean of 0.20 eV (9.8%), which passes the limit of 12% that was set beforehand, as do its trends."], "members": [{"member": "Ru(PF3)2", "note": "The methods disagree on the spin of Ru(PF3)2: the singlet is lower in r²SCAN-D4 and B2GP-PLYP-D3(BJ), by up to 0.31 eV. The relaxed Ru(PF3)2 is taken as the triplet in every method.", "ωB97M-V": 1.9, "PBE0-D3(BJ)": 1.91, "r²SCAN-D4": 1.96, "B2GP-PLYP-D3(BJ)": 2.2}, {"member": "RuH(PF3)2", "ωB97M-V": 2.16, "PBE0-D3(BJ)": 2.14, "r²SCAN-D4": 2.18, "B2GP-PLYP-D3(BJ)": 2.45}, {"member": "RuH2(PF3)2", "ωB97M-V": 1.99, "PBE0-D3(BJ)": 2.02, "r²SCAN-D4": 2.1, "B2GP-PLYP-D3(BJ)": 2.1}], "agreement": {"margin": 0.05, "all methods": {"on_each_member's_sign": {"agree": 3, "disagree": 0}, "on_each_pair's_order": {"agree": 2, "disagree": 1}}, "PBE0-D3(BJ) against ωB97M-V": {"on_each_member's_sign": {"agree": 3, "disagree": 0}, "on_each_pair's_order": {"agree": 3, "disagree": 0}, "mean_difference": 0.00667, "mean_absolute_difference_as_percent_of_the_mean_size": 1.0, "mean_absolute_difference_in_changes_between_members_as_percent_of_their_mean_size": 19.2}, "r²SCAN-D4 against ωB97M-V": {"on_each_member's_sign": {"agree": 3, "disagree": 0}, "on_each_pair's_order": {"agree": 3, "disagree": 0}, "mean_difference": 0.0633, "mean_absolute_difference_as_percent_of_the_mean_size": 3.1, "mean_absolute_difference_in_changes_between_members_as_percent_of_their_mean_size": 34.6}, "B2GP-PLYP-D3(BJ) against ωB97M-V": {"on_each_member's_sign": {"agree": 3, "disagree": 0}, "on_each_pair's_order": {"agree": 2, "disagree": 1}, "mean_difference": 0.233, "mean_absolute_difference_as_percent_of_the_mean_size": 11.6, "mean_absolute_difference_in_changes_between_members_as_percent_of_their_mean_size": 73.1}}}, {"quantity": "the peak of the total cross section for ionisation by electrons, in Å²", "methods_and_checks": ["The binary-encounter-Bethe (BEB) model, on PySCF's Hartree–Fock orbitals with its threshold moved to DFT's ionisation energy, or on G₀W₀'s levels from ωB97X-D3(BJ). Both have core potentials beyond Ne. On 1 measured peak cross section of a transition metal's compound, BEB on Hartree–Fock's levels is off by 0.30 Å² (2.0%), but that is too few to judge."], "members": [{"member": "Ru(PF3)2", "note": "The methods disagree on the spin of Ru(PF3)2: the singlet is lower in r²SCAN-D4 and B2GP-PLYP-D3(BJ), by up to 0.31 eV. The relaxed Ru(PF3)2 is taken as the triplet in every method.", "BEB on Hartree–Fock's levels": 15.4, "BEB on G₀W₀'s levels": 18.7}, {"member": "RuH(PF3)2", "BEB on Hartree–Fock's levels": 15.4, "BEB on G₀W₀'s levels": 18.9}, {"member": "RuH2(PF3)2", "BEB on Hartree–Fock's levels": 15.9, "BEB on G₀W₀'s levels": 19.1}], "agreement": {"BEB on G₀W₀'s levels against BEB on Hartree–Fock's levels": {"on_each_member's_sign": {"agree": 3, "disagree": 0}, "on_each_pair's_order": {"agree": 2, "disagree": 0, "too_close_to_tell": 1}, "mean_difference": 3.33, "mean_absolute_difference_as_percent_of_the_mean_size": 21.4, "mean_absolute_difference_in_changes_between_members_as_percent_of_their_mean_size": 60.0}}}, {"quantity": "the mean static electronic polarisability, in Å³", "methods_and_checks": ["ωB97M-V without its VV10 term, in PySCF, with all electrons in x2c-TZVPPall and diffuse functions. The polarisability is the electronic part alone, from the dipole in small static fields. The check that follows covers only the members that are marked as within it. On 16 measured polarisabilities (of hydrides, halides, three metallocenes and OsO4), ωB97M-V is off by a mean of 0.31 Å³ (3.6%), which passes the limit of 6% that was set beforehand, as do its trends."], "members": [{"member": "Ru(PF3)2", "note": "The methods disagree on the spin of Ru(PF3)2: the singlet is lower in r²SCAN-D4 and B2GP-PLYP-D3(BJ), by up to 0.31 eV. The relaxed Ru(PF3)2 is taken as the triplet in every method.", "ωB97M-V": 12.7}, {"member": "RuH(PF3)2", "ωB97M-V": 12.8}, {"member": "RuH2(PF3)2", "ωB97M-V": 13.1}]}]}